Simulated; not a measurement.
{"molecule": "Hf(SiH3)Cl3", "what": "How trichloro(silyl)hafnium ionises, takes up an electron and breaks into ions, in the gas", "formula": "H3Cl3HfSi", "ligands": {"SiH3": "silyl"}, "about": "Each species is calculated as one molecule in vacuum, in its lowest form found. Molecules are chosen to fill series, and some have never been made.", "series": ["The ions of M(SiH3)Cl3, in the gas", "The ions of HfCl3X, in the gas", "The ions of Hf(SiH3)X3, in the gas", "The ions of Hf(SiH3)₄₋ₙClₙ, in the gas", "Ions by the loss of SiH3 from M(SiH3)Cl3, in the gas", "Ions by the loss of X from HfCl3X, in the gas", "Ions by the loss of SiH3 from Hf(SiH3)X3, in the gas", "Ions by the loss of Cl from M(SiH3)Cl3, in the gas", "Ions by the loss of Cl from HfCl3X, in the gas", "Ions by the loss of X from Hf(SiH3)X3, in the gas"], "method": {"program": "PySCF 2.15.1, with density fitting. Our own code converges most of its orbitals, by direct minimisation, moves the atoms, and does some of its sums in a faster order.", "structures": "Relaxed in ωB97X-D3(BJ) and def2-TZVP (def2-SVP on C and H past 12 atoms), with core potentials beyond Kr, and with diffuse s and p functions for an anion. Differences of its forces gave the harmonic vibrations. Hirshfeld's charges and spins rest on spherical, spin-restricted Hartree–Fock atoms in their ground configurations, with fractional fillings.", "search": "A neutral's shapes, conformers and spins were searched with the learned potential OrbMol-v2, and then with DFT. Each ion was relaxed in its likely spins, first in def2-SVP, from the neutral's structure, from forms that the potential proposed and, with up to 8 atoms, from stretched and bent ones. It's the lowest form that any start reached, even if its bonds changed. Other isomers weren't searched for, and may lie lower.", "energies": "Differences of single points on those structures, with all electrons and scalar relativity (X2C), in x2c-TZVPPall with diffuse s, p and d functions (on H, x2c-TZVPall with a diffuse s). Each electronic state is the lowest found in ωB97X-D3(BJ), and the other methods start from it. Open shells are unrestricted, and so is a singlet where that was found to lower it. The main method is ωB97M-V, whose VV10 term is added after convergence, and B2GP-PLYP is a double hybrid. Each species has the spin that is lowest in ωB97M-V, unless all three other functionals put another lower. PBE0, and r²SCAN more so, tend to spread a hole or an extra electron too widely, which makes such ions too stable. An anion counts only if it holds its electron, in ωB97M-V and at its own structure, since the energy of one that doesn't depends on the basis.", "CCSD(T)": "On BHandHLYP's determinant of the same state, in x2c-QZVPPall with diffuse s to f functions (on H, x2c-TZVPPall with diffuse s and p). The empty orbitals are cut to the natural ones with fillings over about 10⁻⁴, and MP2 adds the rest. The valence is correlated, with the outer core of groups 1 to 12 and the filled d shell of groups 13 and 14. It isn't extrapolated to a complete basis.", "shared_terms": "Every method's value includes the same spin–orbit shift, from two-component X2C with Boettger's screening, in a split-valence basis, with 30% exact and 70% non-collinear Slater exchange, whose spin part is scaled where a transition metal's spin would otherwise change. In tests that scaling itself lowered a state by up to 0.14 eV (2% of an ionisation energy), and which states had it isn't recorded. The shift can also miss much of a degenerate level's lowering, which matters most in small radicals of heavy metals. Adiabatic values and thresholds are for 0 K, with the same unscaled zero-point energies. Vertical ones have none. An affinity is positive where the anion lies below the neutral.", "neutrals_whose_search_was_refined_in_PBE0-D3(BJ)_in_dft": ["Hf(SiH3)Cl3", "HfCl3", "SiH3", "Hf(SiH3)Cl2"]}, "checks_against_measurements": ["On 24 measured vertical ionisation energies of transition metals' compounds (d⁰ and d¹⁰ halides and oxides, metallocenes and two carbonyls), ωB97M-V is off by a mean of 0.22 eV (2.3%), which passes the limit of 5% that was set beforehand, as do its trends. It had no case like this one, so this counts as unchecked.", "On 23 measured adiabatic ionisation energies of transition metals' compounds (small oxides, carbonyls, Cp compounds and three monofluorides), ωB97M-V is off by a mean of 0.22 eV (2.9%), which passes the limit of 5% that was set beforehand, as do its trends. It had no case like this one, so this counts as unchecked.", "On 36 measured adiabatic electron affinities of transition metals' compounds (mostly oxides and carbonyls, with only two halides), ωB97M-V is off by a mean of 0.20 eV (9.8%), which passes the limit of 12% that was set beforehand, as do its trends. It had no case like this one, so this counts as unchecked.", "On 14 measured vertical detachment energies (two thirds of them of metal halides' closed-shell anions), ωB97M-V is off by a mean of 0.13 eV (2.7%), but that is too few to judge. It gave no value for 1 more. Its mean signed error is -2.0%, and its largest is 0.22 eV. Its differences between related molecules are 17% off, and 5 of the 5 that are clearly not zero have the right sign. The other methods' mean errors are PBE0-D3(BJ) 11.1% on 14, r²SCAN-D4 15.0% on 14, B2GP-PLYP-D3(BJ) 5.4% on 14, CCSD(T) 1.2% on 14.", "On 16 measured thresholds of dissociative ionisation (of halomethanes, three hydrides and three carbonyls), ωB97M-V is off by a mean of 0.25 eV (2.1%), which passes the limit of 3% that was set beforehand, as do its trends. It had no case like this one, so this counts as unchecked.", "Vertical affinities and the other thresholds have no check of their own."], "check_of_the_search": "120 of these molecules, of up to 25 atoms, were drawn at random and calculated again from other starts, with twice the search. Of 63 main-group ones, 59 kept their ionisation energies and adiabatic affinity within 0.05 eV (about 0.5% of an ionisation energy), and in 1 a value changed by over 0.2 eV or only one search found the ion. Of 57 with a transition metal, 54 kept their ionisation energies and adiabatic affinity within 0.05 eV (about 0.5% of an ionisation energy), and in none a value changed by over 0.2 eV or only one search found the ion.", "check_in_a_second_code": "Psi4 1.11 repeated ωB97M-V's single points for 56 small molecules drawn at random, from its own first guess and with no search for the electronic state. Of 99 adiabatic ionisation energies and affinities, 88 agree within 0.02 eV (about 0.2% of an ionisation energy, or 1% of an affinity), and 9 differ by over 0.1 eV. In 8 of those Psi4's total energies are the higher, as they would be if it stopped in a higher state. The median difference is 0.3 meV. ", "doubts": ["Some of these results are doubtful; see the notes after them."], "ionisation": {"vertical_ionisation_energy": {"eV": {"ωB97M-V": 9.81, "PBE0-D3(BJ)": 9.61, "r²SCAN-D4": 9.51, "B2GP-PLYP-D3(BJ)": 9.66, "CCSD(T)": 9.73}, "agreement": "They agree on its sign, and span 0.30 eV (3% of ωB97M-V's).", "of_which_eV": {"spin–orbit": 0.0}}, "adiabatic_ionisation_energy": {"eV": {"ωB97M-V": 9.06, "PBE0-D3(BJ)": 8.88, "r²SCAN-D4": 8.82, "B2GP-PLYP-D3(BJ)": 8.92, "CCSD(T)": 9.0}, "agreement": "They agree on its sign, and span 0.24 eV (3% of ωB97M-V's).", "of_which_eV": {"zero-point": -0.03, "spin–orbit": 0.0}}, "the_ion's_relaxation_from_the_neutral's_structure_in_ωB97M-V_eV": -0.71, "the_orbital_that_is_emptied_in_ωB97M-V": {"percent_on": {"Si 3p": 52, "Hf 5d": 21, "H 1s": 10, "Hf 6s": 7, "beyond the free atoms' filled and partly filled shells": 6}, "rms_radius_Å": 1.7, "without_that_electron_it_is_a": "doublet"}}, "attachment": {"vertical_electron_affinity": {"eV": {"ωB97M-V": 1.04, "PBE0-D3(BJ)": 1.03, "r²SCAN-D4": 1.0, "B2GP-PLYP-D3(BJ)": 0.88, "CCSD(T)": 0.93}, "agreement": "They agree on its sign, and span 0.16 eV (15% of ωB97M-V's).", "of_which_eV": {"spin–orbit": 0.08}}, "adiabatic_electron_affinity": {"eV": {"ωB97M-V": 1.38, "PBE0-D3(BJ)": 1.34, "r²SCAN-D4": 1.34, "B2GP-PLYP-D3(BJ)": 1.24, "CCSD(T)": 1.32}, "agreement": "They agree on its sign, and span 0.14 eV (10% of ωB97M-V's).", "of_which_eV": {"zero-point": 0.03, "spin–orbit": -0.01}}, "anion's_vertical_detachment_energy": {"eV": {"ωB97M-V": 2.04, "PBE0-D3(BJ)": 2.0, "r²SCAN-D4": 2.01, "B2GP-PLYP-D3(BJ)": 1.9, "CCSD(T)": 1.94}, "agreement": "They agree on its sign, and span 0.14 eV (7% of ωB97M-V's).", "of_which_eV": {"spin–orbit": 0.02}}, "the_ion's_relaxation_from_the_neutral's_structure_in_ωB97M-V_eV": -0.39, "the_extra_electron's_orbital_in_the_relaxed_anion_in_ωB97M-V": {"percent_on": {"Hf 5d": 68, "Hf 6s": 8, "Cl 3p": 8, "beyond the free atoms' filled and partly filled shells": 11}, "rms_radius_Å": 1.8, "without_that_electron_it_is_a": "singlet"}}, "breaking": {"a_threshold_is": "The least energy that an electron has to bring, for two parts at rest in their lowest forms. An ion can appear later than that, since no barrier or rate of breaking is calculated, and attachment happens only at the molecule's resonances, which aren't calculated either. A negative threshold means that the step gives out energy. To break a bond into neutrals or an ion pair, an electron usually has to excite the molecule first, which can take several eV more than the energy given. Only the breaks that are listed were calculated, and another, such as one within a ligand or the loss of H2 or HX, may need less.", "breaks": [{"parts": [{"species": "HfCl3", "name": "hafnium trichloride", "spins": {"HfCl3": "doublet", "HfCl3⁺": "singlet", "HfCl3⁻": "singlet"}, "in_ωB97M-V_eV": {"adiabatic ionisation energy": 7.78, "adiabatic electron affinity": 1.34}}, {"species": "SiH3", "name": "silyl radical", "spins": {"SiH3": "doublet", "SiH3⁺": "singlet", "SiH3⁻": "singlet"}, "in_ωB97M-V_eV": {"adiabatic ionisation energy": 7.97, "adiabatic electron affinity": 1.45}}], "thresholds": [{"bond dissociation energy at 0 K": "Hf(SiH3)Cl3 → HfCl3 + SiH3", "eV": {"ωB97M-V": 2.67, "PBE0-D3(BJ)": 2.61, "r²SCAN-D4": 2.5, "B2GP-PLYP-D3(BJ)": 2.71, "CCSD(T)": 2.65}, "agreement": "They agree on its sign, and span 0.21 eV (8% of ωB97M-V's).", "of_which_eV": {"zero-point": -0.09, "spin–orbit": 0.01}}, {"dissociative ionisation": "e⁻ + Hf(SiH3)Cl3 → HfCl3⁺ + SiH3 + 2 e⁻", "eV": {"ωB97M-V": 10.45, "PBE0-D3(BJ)": 10.36, "r²SCAN-D4": 10.28, "B2GP-PLYP-D3(BJ)": 10.46, "CCSD(T)": 10.45}, "agreement": "They agree on its sign, and span 0.18 eV (2% of ωB97M-V's).", "of_which_eV": {"zero-point": -0.07, "spin–orbit": 0.0}, "dissociation_energy_of_Hf(SiH3)Cl3⁺_into_these_in_ωB97M-V_eV": 1.39}, {"dissociative ionisation": "e⁻ + Hf(SiH3)Cl3 → HfCl3 + SiH3⁺ + 2 e⁻", "eV": {"ωB97M-V": 10.65, "PBE0-D3(BJ)": 10.84, "r²SCAN-D4": 10.84, "B2GP-PLYP-D3(BJ)": 10.72, "CCSD(T)": 10.74}, "agreement": "They agree on its sign, and span 0.19 eV (2% of ωB97M-V's).", "of_which_eV": {"zero-point": -0.06, "spin–orbit": 0.01}, "dissociation_energy_of_Hf(SiH3)Cl3⁺_into_these_in_ωB97M-V_eV": 1.59}, {"dissociative attachment": "e⁻ + Hf(SiH3)Cl3 → HfCl3⁻ + SiH3", "eV": {"ωB97M-V": 1.34, "PBE0-D3(BJ)": 1.42, "r²SCAN-D4": 1.4, "B2GP-PLYP-D3(BJ)": 1.38, "CCSD(T)": 1.2}, "agreement": "They agree on its sign, and span 0.22 eV (16% of ωB97M-V's).", "of_which_eV": {"zero-point": -0.1, "spin–orbit": 0.0}, "dissociation_energy_of_Hf(SiH3)Cl3⁻_into_these_in_ωB97M-V_eV": 2.72}, {"dissociative attachment": "e⁻ + Hf(SiH3)Cl3 → HfCl3 + SiH3⁻", "eV": {"ωB97M-V": 1.23, "PBE0-D3(BJ)": 1.3, "r²SCAN-D4": 1.23, "B2GP-PLYP-D3(BJ)": 1.46, "CCSD(T)": 1.27}, "agreement": "They agree on its sign, and span 0.23 eV (19% of ωB97M-V's).", "of_which_eV": {"zero-point": -0.14, "spin–orbit": 0.01}, "dissociation_energy_of_Hf(SiH3)Cl3⁻_into_these_in_ωB97M-V_eV": 2.61}, {"ion pair": "e⁻ + Hf(SiH3)Cl3 → HfCl3⁺ + SiH3⁻ + e⁻", "eV": {"ωB97M-V": 9.0, "PBE0-D3(BJ)": 9.05, "r²SCAN-D4": 9.01, "B2GP-PLYP-D3(BJ)": 9.22, "CCSD(T)": 9.07}, "agreement": "They agree on its sign, and span 0.22 eV (2% of ωB97M-V's).", "of_which_eV": {"zero-point": -0.12, "spin–orbit": 0.0}}]}, {"parts": [{"species": "Hf(SiH3)Cl2", "name": "dichloro(silyl)hafnium", "spins": {"Hf(SiH3)Cl2": "doublet", "Hf(SiH3)Cl2⁺": "singlet", "Hf(SiH3)Cl2⁻": "triplet"}, "in_ωB97M-V_eV": {"adiabatic ionisation energy": 7.32, "adiabatic electron affinity": 1.34}}, {"species": "Cl", "name": "chlorine atom", "spins": {"Cl": "doublet", "Cl⁺": "triplet", "Cl⁻": "singlet"}, "in_ωB97M-V_eV": {"adiabatic ionisation energy": 12.99, "adiabatic electron affinity": 3.59}}], "thresholds": [{"bond dissociation energy at 0 K": "Hf(SiH3)Cl3 → Hf(SiH3)Cl2 + Cl", "eV": {"ωB97M-V": 5.44, "PBE0-D3(BJ)": 5.39, "r²SCAN-D4": 5.47, "B2GP-PLYP-D3(BJ)": 5.46, "CCSD(T)": 5.41}, "agreement": "They agree on its sign, and span 0.08 eV (1% of ωB97M-V's).", "of_which_eV": {"zero-point": -0.06, "spin–orbit": -0.03}}, {"dissociative ionisation": "e⁻ + Hf(SiH3)Cl3 → Hf(SiH3)Cl2⁺ + Cl + 2 e⁻", "eV": {"ωB97M-V": 12.76, "PBE0-D3(BJ)": 12.67, "r²SCAN-D4": 12.78, "B2GP-PLYP-D3(BJ)": 12.73, "CCSD(T)": 12.76}, "agreement": "They agree on its sign, and span 0.11 eV (1% of ωB97M-V's).", "of_which_eV": {"zero-point": -0.03, "spin–orbit": -0.04}, "dissociation_energy_of_Hf(SiH3)Cl3⁺_into_these_in_ωB97M-V_eV": 3.7}, {"dissociative ionisation": "e⁻ + Hf(SiH3)Cl3 → Hf(SiH3)Cl2 + Cl⁺ + 2 e⁻", "eV": {"ωB97M-V": 18.43, "PBE0-D3(BJ)": 18.37, "r²SCAN-D4": 18.5, "B2GP-PLYP-D3(BJ)": 18.35, "CCSD(T)": 18.31}, "agreement": "They agree on its sign, and span 0.19 eV (1% of ωB97M-V's).", "of_which_eV": {"zero-point": -0.06, "spin–orbit": -0.01}, "dissociation_energy_of_Hf(SiH3)Cl3⁺_into_these_in_ωB97M-V_eV": 9.37}, {"dissociative attachment": "e⁻ + Hf(SiH3)Cl3 → Hf(SiH3)Cl2⁻ + Cl", "eV": {"ωB97M-V": 4.1, "PBE0-D3(BJ)": 3.99, "r²SCAN-D4": 4.05, "B2GP-PLYP-D3(BJ)": 4.2, "CCSD(T)": 4.07}, "agreement": "They agree on its sign, and span 0.21 eV (5% of ωB97M-V's).", "of_which_eV": {"zero-point": -0.09, "spin–orbit": -0.02}, "dissociation_energy_of_Hf(SiH3)Cl3⁻_into_these_in_ωB97M-V_eV": 5.48}, {"dissociative attachment": "e⁻ + Hf(SiH3)Cl3 → Hf(SiH3)Cl2 + Cl⁻", "eV": {"ωB97M-V": 1.85, "PBE0-D3(BJ)": 1.87, "r²SCAN-D4": 1.9, "B2GP-PLYP-D3(BJ)": 1.96, "CCSD(T)": 1.89}, "agreement": "They agree on its sign, and span 0.11 eV (6% of ωB97M-V's).", "of_which_eV": {"zero-point": -0.06, "spin–orbit": 0.01}, "dissociation_energy_of_Hf(SiH3)Cl3⁻_into_these_in_ωB97M-V_eV": 3.24}, {"ion pair": "e⁻ + Hf(SiH3)Cl3 → Hf(SiH3)Cl2⁺ + Cl⁻ + e⁻", "eV": {"ωB97M-V": 9.17, "PBE0-D3(BJ)": 9.15, "r²SCAN-D4": 9.21, "B2GP-PLYP-D3(BJ)": 9.22, "CCSD(T)": 9.23}, "agreement": "They agree on its sign, and span 0.08 eV (1% of ωB97M-V's).", "of_which_eV": {"zero-point": -0.03, "spin–orbit": 0.0}}]}], "notes": ["In ωB97M-V the lowest dissociative ionisation here is e⁻ + Hf(SiH3)Cl3 → HfCl3⁺ + SiH3 + 2 e⁻, at 10.45 eV. It's the lowest in the other methods too.", "In ωB97M-V the lowest dissociative attachment here is e⁻ + Hf(SiH3)Cl3 → HfCl3 + SiH3⁻, at 1.23 eV. Another is lower in B2GP-PLYP-D3(BJ) and CCSD(T)."]}, "structures": [{"species": "Hf(SiH3)Cl3", "spin": "singlet", "in_ωB97X-D3(BJ)": {"parts": [{"part": "Hf", "count": 1, "Hirshfeld_charge_e": 0.6}, {"part": "SiH3", "count": 1, "distances_Å": {"Hf–Si": 2.688}, "Hirshfeld_charge_e": -0.12}, {"part": "Cl", "count": 3, "distances_Å": {"Hf–Cl": 2.315}, "Hirshfeld_charge_e": -0.16}], "angles_degrees": {"Cl–Hf–Cl": [114, 115], "Cl–Hf–Si": [104]}, "zero_point_energy_eV": 0.756, "harmonic_wavenumbers_cm⁻¹": "69 71 81 90 92 98 306 368 369 390 412 413 870 950 950 2213 2223 2224", "atoms_Å": "Hf 0.000 0.000 0.000; Si -1.837 -1.010 1.682; H -2.890 -1.754 0.937; H -1.216 -1.950 2.655; H -2.505 0.073 2.456; Cl 1.486 1.103 1.392; Cl -1.232 1.388 -1.385; Cl 0.881 -1.866 -1.049"}}, {"species": "Hf(SiH3)Cl3⁺", "spin": "doublet", "⟨S²⟩_in_ωB97M-V": 0.75, "starts_relaxed": {"by the learned potential": 20, "by DFT": 8}, "in_ωB97X-D3(BJ)": {"parts": [{"part": "Hf", "count": 1, "Hirshfeld_charge_e": 0.77, "Hirshfeld_spin": 0.39}, {"part": "SiH3", "count": 1, "distances_Å": {"Hf–Si": 2.949}, "Hirshfeld_charge_e": 0.44, "Hirshfeld_spin": 0.6}, {"part": "Cl", "count": 3, "distances_Å": {"Hf–Cl": 2.28}, "Hirshfeld_charge_e": -0.07, "Hirshfeld_spin": 0.01}], "angles_degrees": {"Cl–Hf–Cl": [118], "Cl–Hf–Si": [97, 98, 99]}, "zero_point_energy_eV": 0.725, "harmonic_wavenumbers_cm⁻¹": "34 42 42 96 97 118 144 151 181 417 440 440 742 921 921 2264 2319 2319", "atoms_Å": "Hf 0.000 0.000 0.000; Si 1.738 1.786 1.577; H 2.452 0.753 2.350; H 2.447 2.427 0.454; H 0.676 2.552 2.255; Cl -1.079 -1.032 1.724; Cl -1.118 1.621 -1.151; Cl 1.640 -1.150 -1.089"}}, {"species": "Hf(SiH3)Cl3⁻", "spin": "doublet", "⟨S²⟩_in_ωB97M-V": 0.75, "starts_relaxed": {"by the learned potential": 20, "by DFT": 9}, "in_ωB97X-D3(BJ)": {"parts": [{"part": "Hf", "count": 1, "Hirshfeld_charge_e": 0.32, "Hirshfeld_spin": 0.79}, {"part": "SiH3", "count": 1, "distances_Å": {"Hf–Si": 2.705}, "Hirshfeld_charge_e": -0.39, "Hirshfeld_spin": 0.1}, {"part": "Cl", "count": 2, "distances_Å": {"Hf–Cl": 2.406}, "Hirshfeld_charge_e": -0.3, "Hirshfeld_spin": 0.03}, {"part": "Cl", "count": 1, "distances_Å": {"Hf–Cl": 2.415}, "Hirshfeld_charge_e": -0.33, "Hirshfeld_spin": 0.04}], "angles_degrees": {"Cl–Hf–Cl": [105, 133], "Cl–Hf–Si": [95, 127]}, "zero_point_energy_eV": 0.722, "harmonic_wavenumbers_cm⁻¹": "47 61 72 83 92 129 278 323 323 324 380 394 901 960 969 2078 2112 2119", "atoms_Å": "Hf 0.000 0.000 0.000; Si -1.611 -1.082 1.884; H -2.762 -1.880 1.331; H -1.023 -2.037 2.897; H -2.301 -0.075 2.765; Cl 1.280 1.328 1.544; Cl -0.626 1.527 -1.763; Cl 0.437 -2.086 -1.115"}}], "notes_on_the_results": {"doubts": ["The singlet of Hf(SiH3)Cl2⁻ lies too close to its triplet to be sure of its spin."]}, "run_times": ["ωB97X-D3(BJ) relaxations of a neutral species, with its vibrations, and its single points in four functionals and with spin–orbit coupling, and its ions at that structure, its Hartree–Fock orbitals and its dipole in small fields, in PySCF, 2 runs (7 to 8 atoms): 484 to 567 s each on 8 vCPUs (AMD EPYC).", "CCSD(T) in a quadruple-zeta basis, in PySCF, 18 runs (4 to 8 atoms): 78 to 3,663 s each on 16 vCPUs (AMD EPYC, Intel Xeon).", "search over the ions' shapes, conformers and spins, with the learned potential OrbMol-v2, 4 runs (4 to 8 atoms): 14 to 49 s each on 4 vCPUs (AMD EPYC).", "ωB97X-D3(BJ) relaxations of a cation, with its vibrations, and its single points in four functionals and with spin–orbit coupling, in PySCF, 2 runs (7 to 8 atoms): 440 to 972 s each on 8 vCPUs (AMD EPYC, Intel Xeon).", "ωB97X-D3(BJ) relaxations of an anion, with its vibrations, and its single points in four functionals and with spin–orbit coupling, in PySCF, 2 runs (7 to 8 atoms): 872 to 1,266 s each on 8 vCPUs (AMD EPYC, Intel Xeon).", "ωB97X-D3(BJ) relaxations of a neutral species, with its vibrations, and its single points in four functionals and with spin–orbit coupling, and its ions at that structure, its Hartree–Fock orbitals and its dipole in small fields, in PySCF, 3 runs (1 to 4 atoms): 20 to 545 s each on 4 vCPUs (AMD EPYC, Intel Xeon).", "ωB97X-D3(BJ) relaxations of a cation, with its vibrations, and its single points in four functionals and with spin–orbit coupling, in PySCF, 3 runs (1 to 4 atoms): 14 to 374 s each on 4 vCPUs (AMD EPYC).", "ωB97X-D3(BJ) relaxations of an anion, with its vibrations, and its single points in four functionals and with spin–orbit coupling, in PySCF, 3 runs (1 to 4 atoms): 13 to 726 s each on 4 vCPUs (AMD EPYC).", "CCSD(T) in a quadruple-zeta basis, in PySCF, 6 runs (1 to 4 atoms): 6 to 25 s each on 4 vCPUs (AMD EPYC)."]}